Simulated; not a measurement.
{"formula": "MnFeCoSb", "space_group": "F-43m", "property": "Mössbauer parameters", "of": {"nucleus": "121Sb"}, "method": {"name": "r²SCAN", "program": "dft", "known_error": "In our tests its isomer shifts missed 16 measured ones by 0.5 mm/s on average, and its quadrupole couplings missed 83 measured ones of various elements, three of them Sb's, by 10% in the median."}, "notes": ["The parameters are for atoms at rest. Velocities are for the γ ray of 37.13 keV.", "The hyperfine field rests on the calculated magnetic order, leaves out its orbital and dipolar parts, and isn't given as a value. At Sb in Pd₂MnSb it was 15% too large (Phys. Rev. C 13, OSTI 7362589).", "The isomer shift is against InSb, from the density at the nucleus by a straight line that is fitted to the measured shifts of 16 sites. In our tests that line put InSb itself at +0.47 mm/s, and not at zero. How well it ranks similar crystals hasn't been tested.", "The values leave out spin–orbit coupling.", "The remaining notes are on the crystal's structure and ground state.", "r²SCAN puts the magnetic metals Cr, Fe and Co too low in energy beside many of their compounds, so one that has been made can seem unstable, most of all where that element is among its competing phases.", "r²SCAN can give a metal moments that are too large, or that the real one lacks, and can choose the wrong order."], "caution": "The crystal's structure or ground state is in some doubt; see the notes after the results.", "values": {"sites": {"Sb": {"isomer_shift_mm_per_s": 4.03, "quadrupole_coupling_mm_per_s": 0, "contact_hyperfine_field_T": null}}}, "structure": {"cell": {"a": 5.935}, "sites": [["Mn", "4a", 0, 0, 0], ["Fe", "4c", 0.25, 0.25, 0.25], ["Co", "4d", 0.75, 0.75, 0.75], ["Sb", "4b", 0.5, 0.5, 0.5]], "relaxed_in": "r²SCAN", "starting_structure": "a calculated one from the Open Quantum Materials Database"}, "ground_state": {"method": "r²SCAN", "program": "dft", "energy_above_hull_meV_per_atom": 242, "magnetic_order": "ferromagnetic"}, "notes_on_the_results": {"notes": ["At Sb the calculation gives a contact hyperfine field of +58.3 T, counted as positive along the crystal's net spin moment.", "By Löwdin's projections, Sb's valence shell holds 1.50 s and 3.75 p electrons. These counts move charge from anions to cations, so they compare only between sites with like neighbours, and to about 0.03 electron. In a few test crystals an s electron was worth about −19 mm/s of shift, and a p electron +1.", "The remaining notes are on the crystal's structure and ground state.", "A non-collinear magnetic order, of which none was calculated, is likely to be lower."]}, "run_times": {"this_property": ["r²SCAN single point with electric field gradients (4 atoms, 27×27×27 k-mesh, spin-polarised): 47 s on 16 vCPUs (AMD EPYC).", "r²SCAN single point with electric field gradients (4 atoms, 20×20×20 k-mesh, spin-polarised): 2.0 min on 4 vCPUs (Intel Xeon).", "r²SCAN single point (4 atoms, 16×16×16 k-mesh, spin-polarised): 87 s on 4 vCPUs (Intel Xeon).", "Together these used 26 vCPU-minutes."]}}